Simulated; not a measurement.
{"formula": "Cr3C2", "space_group": "Pnma", "property": "relaxed structure and ground state", "method": {"name": "PBE", "program": "VASP 6.6.1", "in_general": "The crystal is relaxed with density functional theory in VASP, a plane-wave PAW code, using PBE, a GGA functional, with spin. DFT starts from a learned potential's guess (PET-MAD or PET-OMat) where that lies near the starting structure, and from the starting structure too where the guess goes far. A few collinear magnetic orders are tried wherever a moment survives, and the relaxation keeps the starting symmetry unless such an order lowers it. All this is at 0 K, for perfectly ordered crystals, without zero-point energy, spin–orbit coupling, a Hubbard U or long-range dispersion forces. VASP gives the energies, forces and stresses, and our own optimiser moves the atoms and the cell, with the stress corrected for the finite cutoff."}, "values": {"volume_Å3_per_atom": 8.76, "density_g_per_cm3": 6.82, "formation_energy_eV_per_atom": -0.111, "band_gap_eV": 0.0, "magnetic_order": "none"}, "structure": {"cell": {"a": 5.481, "b": 2.789, "c": 11.464}, "sites": [["Cr", "4c", 0.0159, 0.25, 0.0967], ["Cr", "4c", 0.1862, 0.25, 0.7263], ["Cr", "4c", 0.3677, 0.25, 0.9315], ["C", "4c", 0.0983, 0.25, 0.2972], ["C", "4c", 0.2382, 0.25, 0.5485]], "relaxed_in": "PBE", "starting_structure": "a measured one from the Crystallography Open Database", "before_relaxation": {"space_group": "Pnma", "cell": {"a": 5.533, "b": 2.829, "c": 11.472}, "sites": [["Cr", "4c", 0.0163, 0.25, 0.0983], ["Cr", "4c", 0.1808, 0.25, 0.7265], ["Cr", "4c", 0.3691, 0.25, 0.9313], ["C", "4c", 0.0993, 0.25, 0.2939], ["C", "4c", 0.2404, 0.25, 0.5469]]}}, "measured": ["Measured at an unlisted temperature: a = 5.533 Å, b = 2.829 Å and c = 11.472 Å (Acta Chemica Scandinavica, 1969; COD 9009906). The relaxed volume is 2.4% smaller. In the measured cell, the relaxed fractional coordinates put every atom within 0.04 Å of its measured place."], "notes_on_the_results": {"notes": ["Relaxed Cr₃C₂: space group Pnma, 20 atoms in the primitive cell, 8.76 Å³ per atom, 6.82 g/cm³", "Neighbours: Cr1 has 5 C at 2.02 to 2.59 Å and 11 Cr at 2.54 to 2.79 Å. Cr2 has 5 C (2 at 2.00, 1 at 2.06 and 2 at 2.11 Å) and 10 Cr at 2.51 to 2.79 Å. Cr3 has 5 C (2 at 2.02, 1 at 2.04 and 2 at 2.09 Å) and 9 Cr at 2.51 to 2.79 Å. C1 has 8 Cr at 2.00 to 2.59 Å. C2 has 7 Cr at 2.02 to 2.26 Å.", "Formation energy: −0.111 eV per atom, from antiferromagnetic bcc Cr (space group Im-3m) and graphite (space group P6_3/mmc).", "Magnetism: no moments. No lower state came from starting with parallel or opposed spins.", "Band gap (PBE): none, so it is a metal. The density of states at the Fermi level, averaged over about 0.1 eV, is 0.78 per eV per atom."]}, "run_times": {"this_calculation": ["VASP, PBE single point, 18 runs (20 atoms): from 76 s (128 k-points, light settings) to 5.4 min (128 k-points, spin-polarised, light settings) on 32 vCPUs, summing to 61 min.", "The learned potential PET-OMat, finite-difference Hessian to precondition DFT's relaxation, 4 runs (20 atoms): 9 to 14 s each on 4 vCPUs (Intel Xeon), summing to 43 s.", "VASP, PBE relaxation, 4 runs (20 atoms): from 4.5 min (112 k-points, 3 steps) to 54 min (96 k-points, spin-polarised, 9 steps) on 32 vCPUs (AMD EPYC), summing to 1.7 h.", "VASP, PBE single point with band energies (20 atoms, 252 k-points, bands at 150 k-points): 10 min on 32 vCPUs (AMD EPYC).", "Together these used 93 vCPU-hours."]}}